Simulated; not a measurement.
{"formula": "AgHf2TeO8", "space_group": "Cmmm", "property": "Bader charges", "method": {"name": "r²SCAN, with Bader's analysis of the density", "program": "our DFT code", "known_error": "In our tests on over 100 crystals, our DFT code's and VASP's mean charges of an element differed by 0.01 e in the median, and by about 0.3 e at most, in perchlorates, where our DFT code's match a calculation with all the electrons."}, "notes": ["Sites are numbered by element in the order of the structure's list, and are given only where an element's atoms differ by 0.05 e or more.", "A Bader charge is not an oxidation state: in a salt it's usually smaller, and in an alloy it also counts how the atoms share the space.", "Our own script averages the atoms' charges, and gives any maximum of the density on a bond between two like atoms of a non-metal or metalloid to those atoms.", "The values leave out spin–orbit coupling.", "The remaining notes are on the crystal's structure and ground state.", "r²SCAN can choose the wrong magnetic order, or give one to a crystal that really has none."], "caution": "The crystal's structure or ground state is in some doubt; see the notes after the results.", "values": {"mean_charges_e": {"Ag": 1.11, "Hf": 2.75, "Te": 3.53, "O": -1.27}, "charges_of_unlike_sites_e": {"O1": -1.23, "O2": -1.32, "O3": -1.26}, "mean_basin_volumes_Å3": {"Ag": 14.5, "Hf": 10.3, "Te": 8.2, "O": 13.1}}, "structure": {"cell": {"a": 6.658, "b": 6.714, "c": 6.624}, "sites": [["Ag", "2a", 0, 0, 0], ["Hf", "4l", 0, 0.5, 0.2456], ["Te", "2d", 0, 0, 0.5], ["O", "4g", 0.3137, 0, 0], ["O", "4h", 0.292, 0, 0.5], ["O", "8n", 0, 0.1966, 0.2912]], "relaxed_in": "r²SCAN", "starting_structure": "a calculated one from the Alexandria database"}, "ground_state": {"method": "r²SCAN", "program": "our DFT code", "energy_above_hull_meV_per_atom": 36, "magnetic_order": "antiferromagnetic"}, "notes_on_the_results": {"notes": ["The remaining notes are on the crystal's structure and ground state.", "Without a U, the gap in r²SCAN of a compound with moments on an open d shell can be several times too narrow."]}, "run_times": {"this_property": ["Our DFT code, r²SCAN single point with Bader charges (24 atoms, 384 k-points, spin-polarised): 79 s on 16 vCPUs (AMD EPYC)."]}}